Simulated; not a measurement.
{"formula": "Y2RhAl", "space_group": "P2_1/m", "property": "Bader charges", "method": {"name": "r²SCAN, with Bader's analysis of the density", "program": "our DFT code", "known_error": "In our tests on over 100 crystals, our DFT code's and VASP's mean charges of an element differed by 0.01 e in the median, and by about 0.3 e at most, in perchlorates, where our DFT code's match a calculation with all the electrons."}, "notes": ["A Bader charge is not an oxidation state: in a salt it's usually smaller, and in an alloy it also counts how the atoms share the space.", "Our own script averages the atoms' charges, and gives any maximum of the density on a bond between two like atoms of a non-metal or metalloid to those atoms.", "Electrons between the atoms, as in an electride, count as an atom's unless the density has a maximum there."], "values": {"mean_charges_e": {"Y": 1.51, "Rh": -2.59, "Al": -0.42}, "mean_basin_volumes_Å3": {"Y": 17.7, "Rh": 32.8, "Al": 25.3}}, "structure": {"cell": {"a": 6.101, "b": 3.761, "c": 8.61, "beta": 108.67}, "sites": [["Y", "2e", 0.1934, 0.25, 0.4049], ["Y", "2e", 0.7336, 0.25, 0.9466], ["Rh", "2e", 0.1198, 0.25, 0.791], ["Al", "2e", 0.6477, 0.25, 0.2854]], "relaxed_in": "r²SCAN", "starting_structure": "a calculated one from the Alexandria database"}, "ground_state": {"method": "r²SCAN", "program": "our DFT code", "energy_above_hull_meV_per_atom": 70, "magnetic_order": "none"}, "run_times": {"this_property": ["Our DFT code, r²SCAN single point with Bader charges (8 atoms, 486 k-points): 12 s on 16 vCPUs (AMD EPYC)."]}}